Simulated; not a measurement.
{"formula": "K2GeF6", "space_group": "P-3m1", "property": "point defect", "of": {"defect": "F vacancy"}, "method": {"name": "r²SCAN supercell at one k-point, searched from several starting structures in PBEsol, corrected for its size, and set against HSE06's band edges", "program": "VASP 6.6.1, with our DFT code for the band edges and the permittivity, and pydefect 0.10.1 for the correction", "known_error": "Seven anion vacancies' levels were 0.6 eV from measured ones on average; formation energies were 0.5 eV off for Schottky and Frenkel pairs, nearly all in halides, and a like calculation of neutral oxygen vacancies was 0.8 eV off."}, "notes": ["Charges from +1 to −1 were calculated, in a supercell of 54 atoms whose images lie 9.7 Å apart. There, at one mean-value k-point, away from Γ, VASP relaxed five defect structures with PBEsol, and then, with r²SCAN, the best at each charge that the defect held. A relaxation stops, often at its first step in the second functional, once it is predicted to gain under 4 meV more in the first or 8 meV in the second, and that gain is counted. One that runs out of steps may have up to 50 meV left. The size correction (after Kumagai and Oba) uses a static permittivity of 5.7 to 7.5 by axis.", "The remaining notes are on the crystal's structure and ground state.", "The gap of a halide in r²SCAN is typically 25 to 35% too narrow, by our tests."], "caution": "Some of these results are doubtful; see the notes after them.", "values": {"host_band_gap_eV": 8.74, "stable_charges": [1, 0, -1], "transition_levels": [{"charges": "+1/0", "above_valence_band_eV": 5.66, "below_conduction_band_eV": 3.08}, {"charges": "0/-1", "above_valence_band_eV": 6.21, "below_conduction_band_eV": 2.53}], "formation_energy_with_fermi_level_at_valence_band_top_eV": {"+1": -4.18, "0": 1.48, "-1": 7.69}, "formation_energy_with_fermi_level_in_mid_gap_eV": 0.19, "growth_for_these_energies": {"favours_the_defect": "most", "chemical_potentials_from_elements_at_0_K_eV": {"F": -3.82}, "in_equilibrium_with": ["elemental Ge", "solid KF from the Materials Project"]}, "opposite_growth": {"chemical_potentials_from_elements_at_0_K_eV": {"F": -1.09}, "in_equilibrium_with": ["F₂ gas at 1000 K and 1 bar"], "adds_to_formation_energy_eV": 2.73}, "unpaired_electrons": {"+1": 0, "0": 1, "-1": 0}, "capture_of_a_carrier": {"charge_before": 0, "captures": "hole", "zero_phonon_line_eV": 5.66, "relaxation_energy_eV": 2.6, "mean_phonon_energy_meV": 47, "huang_rhys_factor": 55.0, "classical_barrier_to_nonradiative_capture_eV": 0.9, "emission_peak_if_radiative_eV": 3.06, "emission_width_at_300_K_eV": 0.97}}, "structure": {"cell": {"a": 5.61, "c": 4.614}, "sites": [["K", "2d", "1/3", "2/3", 0.2991], ["Ge", "1a", 0, 0, 0], ["F", "6i", 0.1539, 0.8461, 0.7805]], "relaxed_in": "r²SCAN", "starting_structure": "a measured one from the Crystallography Open Database"}, "ground_state": {"method": "r²SCAN", "program": "our DFT code", "energy_above_hull_meV_per_atom": 0, "magnetic_order": "none"}, "notes_on_the_results": {"notes": ["Aligned by the mean electrostatic potential, HSE06's valence-band top lies 1.13 eV below r²SCAN's, and its conduction-band bottom 0.37 eV above r²SCAN's, whose gap is 7.24 eV with the supercell's settings. Unless it is said below, a deep level stays put while those edges move, so its depth changes by that edge's shift.", "At a charge of +1, its nearest Ge (at first 1.81 Å away) moves about 0.2 Å outwards. At a charge of 0, with one unpaired electron and 47% of the atoms' spin on one Ge, its nearest Ge (at first 1.81 Å away) moves about 0.05 Å inwards. At a charge of −1, its nearest Ge (at first 1.81 Å away) moves about 0.3 Å inwards.", "At a charge of 0 the defect can capture a hole from the valence-band top, which frees 5.66 eV. The atoms then move, by 4.4 amu^½ Å in mass-weighted distance, and give 2.60 eV to phonons, so the emission peaks at 3.06 eV. Of that relaxation, 0.71 eV is the correction for the cell's size, mostly for the ions' polarisation beyond it. The motion and its forces are only those within the cell. By the forces that set off that motion, the phonons' mean energy is 47 meV, and so the Huang–Rhys factor is 55. That makes the band 0.83 eV wide at half its height in the cold, and 0.97 eV at 300 K. The two states' parabolas cross 0.90 eV up, which is the classical barrier to capture without light. Any error in HSE06's gap passes into these energies. Stiff modes rule the phonons' mean energy, so the Huang–Rhys factor is a lower bound. The hole is taken from its band's edge, though by this method it first traps itself in this crystal, by 1.75 eV, which would lower the zero-phonon line by as much. In our tests in GaN, this method's emission peaks were 0.15 to 0.9 eV too low.", "F₂ is taken as no richer than at 1000 K and 1 bar, and all else is at 0 K. With the Fermi level less than 4.18 eV above the valence-band top, or less than 1.05 eV below the conduction-band bottom, its energy is below zero, so it would form until it had pushed the Fermi level back.", "HSE06 often makes so wide a gap too narrow, by a few tenths of an eV or, in the widest, by over 2 eV, so levels may lie further from one edge or both than is given, and one just inside the true gap may be missed. The edges' error also passes into the formation energies of charged states, and of those with a shallow or localised carrier."]}, "run_times": {"this_property": ["Our DFT code, r²SCAN single point (9 atoms, 80 k-points): 5 s on 4 vCPUs (AMD EPYC).", "Our DFT code, HSE06 single point with band energies (9 atoms, 48 k-points, bands at 2 k-points): 18 s on 16 vCPUs (AMD EPYC).", "Our DFT code, r²SCAN single point with band energies (9 atoms, 175 k-points, bands at 4 k-points): 7 s on 4 vCPUs (AMD EPYC).", "Our DFT code, r²SCAN DFPT Γ-point phonons, permittivity and Born charges with their ground state (9 atoms, 80 k-points, further k-points of its own for the field's response): 13 s on 16 vCPUs (AMD EPYC).", "pydefect, finite-size charge corrections, 6 runs: 2 to 3 s each on 4 vCPUs (AMD EPYC), summing to 15 s.", "Its runs, timed or not, include those on the perfect crystal, and any on an element, but not those behind its hull of competing phases."]}}